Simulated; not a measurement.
{"formula": "TiNi4Pt7", "space_group": "P-1", "property": "electric field gradients and quadrupole couplings", "method": {"name": "r²SCAN", "program": "our DFT code", "known_error": "These runs use our DFT code's usual PAW data, as the ground state did."}, "notes": ["The gradients are for atoms at rest. Vzz is the tensor's principal value of largest size. A coupling is the size of eQVzz/h, for the isotope's tabulated quadrupole moment Q (Stone, IAEA, INDC(NDS)-0833, 2021). A site's number counts its element's sites in the structure's order.", "Spin–orbit coupling is left out, which can move the gradients at and beside Pt. In our tests it moved some heavy elements' by next to nothing, and Bi's in Bi₂Se₃ by over half.", "The gradients are those of the magnetic state, whose order, uneven filling of the orbitals or slight distortion can give a site a gradient or an asymmetry that the structure's symmetry forbids. Where it makes a site's atoms differ, the largest is given. An NQR line leaves out the hyperfine field of that order, which would split it.", "The remaining notes are on the crystal's structure and ground state.", "r²SCAN can give a metal moments that are too large, or that the real one lacks, and can choose the wrong order."], "caution": "Some of these results are doubtful; see the notes after them.", "structure": {"cell": {"a": 4.73, "b": 5.378, "c": 7.106, "alpha": 77.36, "beta": 71.15, "gamma": 88.88}, "sites": [["Ti", "1a", 0, 0, 0], ["Ni", "2i", 0.1695, 0.4161, 0.3354], ["Ni", "2i", 0.3453, 0.8336, 0.6644], ["Pt", "1c", 0, 0.5, 0], ["Pt", "2i", 0.1627, 0.9175, 0.341], ["Pt", "2i", 0.3206, 0.3324, 0.6651], ["Pt", "2i", 0.4897, 0.7488, 1.0002]], "relaxed_in": "r²SCAN", "starting_structure": "a calculated one from the Alexandria database"}, "values": {"sites": {"Ti": {"Vzz_1e21_V_per_m2": 2.13, "asymmetry": 0.43, "isotope": "49Ti", "quadrupole_coupling_size_MHz": 12.7, "highest_NQR_line_MHz": 2.68}, "Ni1": {"Vzz_1e21_V_per_m2": 2.36, "asymmetry": 0.6, "isotope": "61Ni", "quadrupole_coupling_size_MHz": 9.24, "highest_NQR_line_MHz": 4.89}, "Ni2": {"Vzz_1e21_V_per_m2": -2.52, "asymmetry": 0.96, "isotope": "61Ni", "quadrupole_coupling_size_MHz": 9.87, "highest_NQR_line_MHz": 5.65}, "Pt1": {"Vzz_1e21_V_per_m2": 16.4, "asymmetry": 0.52, "Vzz_axis": "at 12° to its shortest bond (to Ti)"}, "Pt2": {"Vzz_1e21_V_per_m2": 7.53, "asymmetry": 0.73, "Vzz_axis": "at 77° to its shortest bond (to Pt)"}, "Pt3": {"Vzz_1e21_V_per_m2": 5.15, "asymmetry": 0.26, "Vzz_axis": "at 59° to its shortest bond (to Ni)"}, "Pt4": {"Vzz_1e21_V_per_m2": -5.52, "asymmetry": 0.43, "Vzz_axis": "at 79° to its shortest bond (to Ni)"}}}, "ground_state": {"method": "r²SCAN", "program": "our DFT code", "energy_above_hull_meV_per_atom": 89, "magnetic_order": "ferromagnetic"}, "notes_on_the_results": {"notes": ["By Löwdin's projections in our DFT code, Pt1's d orbitals hold 9.02 electrons, and dxy + dx²−y² − (dxz + dyz)/2 − dz² is +0.05, with z along the axis of Vzz; Pt2's d orbitals hold 8.98 electrons, and dxy + dx²−y² − (dxz + dyz)/2 − dz² is −0.03, with z along the axis of Vzz; Pt4's d orbitals hold 8.98 electrons, and dxy + dx²−y² − (dxz + dyz)/2 − dz² is +0.03, with z along the axis of Vzz. These counts move charge from anions to cations, so they compare only between sites with like neighbours, and to about 0.03 electron. A positive imbalance makes Vzz more positive, but uneven p orbitals, which aren't counted, often outweigh it.", "The gradient at Pt1, Pt2, Pt3 and Pt4 is what is left of large parts that cancel.", "The gradient at Ni1 and Ni2 is less sure than the known error says. In our repeats of gradients over 0.3 × 10²¹ V/m² that passed our other checks, our DFT code's and VASP's sizes differed by over a quarter at 17 of 48 sites of Ni, against 4% of the sites of most other elements.", "At Ti, Ni1 and Ni2, a coarser mesh of k-points may change the gradient by up to a quarter, or by 0.04 × 10²¹ V/m² where it is small.", "We haven't compared a gradient at Pt1, Pt2, Pt3 and Pt4 with measurement, so the known error doesn't cover it.", "Where the asymmetry is near 1, Vzz's sign and axis say little."]}, "run_times": {"this_property": ["Our DFT code, r²SCAN single point with electric field gradients (12 atoms, 1,232 k-points, spin-polarised): 8.5 min on 16 vCPUs (Intel Xeon).", "Our DFT code, r²SCAN single point with electric field gradients on a coarser k-mesh as a check (12 atoms, 540 k-points, spin-polarised): 4.6 min on 16 vCPUs (Intel Xeon).", "Our DFT code, r²SCAN single point (12 atoms, 540 k-points, spin-polarised): 2.8 min on 16 vCPUs (Intel Xeon).", "Together these used 4.2 vCPU-hours."]}}